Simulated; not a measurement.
{"formula": "Zr2Ti5NbCo2", "space_group": "P4/mbm", "property": "magnetic ground state among collinear orders", "method": {"name": "r²SCAN", "program": "dft", "known_error": "On metals of V to Ni other than oxides and halides in our tests, it told rightly whether a magnet has a net moment or is an antiferromagnet in 82 of 96, made strong magnets' net moments 14% too large on average, and gave moments to 13 of 22 that have no magnetic order. Its competing phases and elements may have used any of our builds. Put on one zero, their energies agreed within 0.13 meV per atom in nine of ten, but about one magnetic run in fifty ended in another state."}, "notes": ["r²SCAN puts the magnetic metals Cr, Fe and Co too low in energy beside many of their compounds, so one that has been made can seem unstable, most of all where that element is among its competing phases."], "values": {"magnetic_order": "none", "kind_of_order_is_decided_in_this_method": true, "net_moment_μB_per_formula_unit": 0.0}, "structure": {"cell": {"a": 10.544, "c": 3.063}, "sites": [["Zr", "4g", 0.1772, 0.6772, 0], ["Ti", "2c", 0, 0.5, 0.5], ["Ti", "8j", 0.0621, 0.2109, 0.5], ["Nb", "2a", 0, 0, 0], ["Co", "4g", 0.3753, 0.8753, 0]], "relaxed_in": "r²SCAN", "starting_structure": "a calculated one from the Alexandria database"}, "ground_state": {"method": "r²SCAN", "program": "dft", "energy_above_hull_meV_per_atom": 72}, "notes_on_the_results": {"notes": ["No lower state came from starting with parallel or opposed spins. The first, coarse run had moments, which died in the relaxation."]}}